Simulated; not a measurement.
{"defect": "a vacancy of N", "passivant": "H", "place": "0.7 Å into the Al₀.₂₅Ga₀.₇₅N from interface 2, the N face, (000-1), of Al₀.₂₅Ga₀.₇₅N under SiO₂", "stack": "SiO₂ on the polar faces of Al₀.₂₅Ga₀.₇₅N", "series": ["the passivants of one N vacancy (at N11, a vacancy of N) in a stack of SiO₂ on the polar faces of Al₀.₂₅Ga₀.₇₅N, by the passivant"], "model": "The clean cell has 266 atoms and is 11.5 × 11.5 Å in the plane. It repeats 12 Å of Al₀.₂₅Ga₀.₇₅N and 13 Å of amorphous SiO₂, with no vacuum. In the plane the Al₀.₂₅Ga₀.₇₅N has r²SCAN's lattice constant of GaN (a = 3.184 Å). About a quarter of each plane's cations are Al, at random, but its band edges are an ordered alloy's. The film is one small, fully bonded network of about 2.3 g/cm³, which stands in for the glass. Interface 1 has nine Ga–O and three Al–O bonds to the film. Interface 2 has seven N–Si and four N–Ga bonds to the film, with four Ga atoms in the film beside it. Both faces' bonding was chosen by counting electrons, to fill every bond and to offset the crystal's polarisation. The cell has one threefold Al atom and three threefold O atoms. The cell began with the bonds of a model of SiO₂ on the polar faces of GaN. That is one of 48 networks that were annealed by switching bonds under a model of springs, with six H atoms on chosen sorts of site. The learned potential PET-MAD relaxed the lowest, and r²SCAN chose among eight for a low energy, a clean gap, a small field in the channel and a usual density. The cell was aged until 47 anneals and pushes with PET-MAD proposed nothing that r²SCAN put 0.01 eV lower. r²SCAN then relaxed its atoms and its period. A real interface has many local structures, and this is only one.", "method": "Plane-wave PAW DFT in our DFT code, with waves that fade out about a cutoff of 510 eV and end at 561, the one k-point (¼, ¼, ¼) and 0.01 eV of Gaussian smearing. The meta-GGA r²SCAN and the screened hybrid HSE06 each relaxed all the atoms, at a fixed lattice. The learned potential PET-MAD, which knows no charge, relaxed 86 starts of the bare defect and 102 with the passivant, and proposed their forms. Rough neutral single points, and then the relaxed states' orbitals, suggested which charges could be stable with the Fermi level between about -0.9 and 5.3 eV on HSE06's scale below. No charge past ±4 was tried, nor past ±2 in a cell that differs from the clean one only by an O atom or an added H. r²SCAN relaxed the likeliest forms, and any that were built by rule, with the charge +3, +2, +1, 0, −1, −2, −3 or −4 when bare and +4, +3, +2, +1, 0, −1, −2, −3 or −4 with the passivant. In each charge that the bare defect or the passivated one held, it also relaxed any new form among the lowest two that another learned potential found from those forms and 32 or more distortions. For the bare and the passivated defect that search had two rounds, whose starts and forms are counted together, repeats included. The second had more and other distortions, and handed up to twice as many forms to r²SCAN. Since the first binding energies suggested that the two cells had settled differently, each was then also started from the other's stable states, with the passivant taken out or put in as ions. At the last, a form in which the passivant had left the vacancy also counted if its charge lay at either of them. Where the passivant lay over 1.2 Å above or below the vacancy, and the fitted dipole put the charge towards that, the model of the images was centred where that dipole was least, of five points from one to the other. At the last, one or more charges were also relaxed from the next charge's atoms. HSE06 relaxed the lowest of them, and further starts. Each charge's lowest state was then solved again with a free spin and a search for lower electronic states. A charge counts only if it stays at the defect, and its periodic images are removed by this study's own solution of Komsa and Pasquarello's model for layered dielectrics. The single points are only of the charges that HSE06 holds. So small a cell can't show a shallow level. A layer's band edges are calculated apart, in the same functional on a k-mesh, and lined up by the potential at its inner atoms. They are the bulk material's, and lack a thin layer's confinement, though a monolayer's are those of the lone sheet. A crystal's have r²SCAN's shift from spin–orbit coupling, which nothing else has, and a glass's lie in the tails of its bands. No energy has vibrations or temperature.", "known_errors": "Against 10 measured activation energies of H₂'s reaction with dangling bonds and of the H's loss, with zero-point terms, HSE06 was 0.35 eV off on average (16% of their size). That missed our marks, but beat predicting no change between like cases. The others' mean misses were: HISS 0.36 eV (17%), r²SCAN 0.39 eV (18%). At the Si and Ge of a channel, its barriers counted from H₂ in the gas were on average 0.33 eV too low (21%), and its energies to free an H atom 0.48 eV too high (18%). Some of the measured barriers count from H₂ dissolved in the oxide, which could move that first error by 0.1 eV (6%) either way. Those are all in Si, SiGe, SiC or SiO₂, and no other material's, passivant's or step's energy was checked. r²SCAN's anharmonic X–H stretches were on average 2.6% from 12 measured ones, some of them on free surfaces. That failed our check, as it did no better between like cases than predicting no change. Against 10 measured levels of dangling bonds at Si and SiC under SiO₂, HSE06 was 0.58 eV off on average (28% of the gap). That failed our check, as it did no better between like cases than predicting no change. On Si its +1/0 levels were on average 0.31 eV too low (28%), and its 0/−1 levels 0.13 eV too high (12%). On SiC those of a C adatom over a second-layer C, which may not be the measured centre, were 2.01 eV too high (62%). On the hollow site, which was tried afterwards, its +1/0 level was 0.43 eV too low (13%), and its 0/−1 level 0.92 eV too high (28%). Against 46 measured levels of main-group defects in bulk crystals, placed in the middle of such stacks' channels, HSE06 gave a value for 43, and was 0.13 eV off on average (7% of the gap). That missed our marks, but beat predicting no change between like cases. Against 24 measured levels of transition metals placed likewise, HSE06 was 0.18 eV off on average (13% of the gap). That passed our check. Against 9 measured levels in insulators, which are less surely assigned, HSE06 gave a value for 7, and was 0.54 eV off on average (8% of the insulator's calculated gap), mostly too low. That missed our marks, but beat predicting no change between like cases. Against 36 measured valence offsets at insulators, HSE06 was 0.73 eV off on average (36% of their size), mostly too low. That missed our marks, but beat predicting no change between like cases. HSE06's isotropic hyperfine couplings were a median of 22% from 9 measured ones. That missed our marks, but beat predicting no change between like cases. This stack's HSE06 barrier for holes from Al₀.₂₅Ga₀.₇₅N into amorphous SiO₂, at its (0001) face, is 2.27 eV (70%) under one laboratory's measurement. A 4×4 k-mesh moved r²SCAN's formation energies of seven defects by up to 0.03 eV (about 1%) in a stack on Si that is 12 Å wide, and a Si vacancy's by 0.18 eV (about 5%) in one of 11 Å. The search for forms had one round unless the method says two, and it can miss a lower one, above all in a glass. After one round, a harder search put some charge over 0.1 eV lower in r²SCAN in 18 of 70 random defects, by 0.55 eV on average (19% of those formation energies) and up to 1.3. After two, a third round did so in 8 of 50 others, by 0.47 eV on average (23% of those formation energies) and up to 1.0. A state with fewer than two unpaired electrons had our DFT code's light search for lower electronic states, and its standard one lowered none of 180 such states. In 139 defects, VASP's r²SCAN levels on the same structures differed by 0.02 eV on average (0.8% of the first layer's HSE06 gap). In 73 cases drawn at random, a wider search from another seed found a passivated form over 0.1 eV lower in r²SCAN for 21, by up to 3.44 eV (74% of its binding energy). In 69 cases, VASP's r²SCAN binding energy on the same structures differed by 0.03 eV on average (0.5%).", "notes": ["In HSE06's charge +4 the passivant has left the vacancy's neighbours, and bonds only to O162. The stack's own O160 lies within 1.2 Å of the vacant site, so that charge's energies and levels aren't those of an open vacancy.", "In HSE06's charge +2 the passivant has left the vacancy's neighbours, and bonds only to O170. The stack's own O160 lies within 1.2 Å of the vacant site, so that charge's energies and levels aren't those of an open vacancy.", "In HSE06's charge +1 the passivant has left the vacancy's neighbours, and bonds only to O251. The stack's own O160 lies within 1.2 Å of the vacant site, so that charge's energies and levels aren't those of an open vacancy.", "In HSE06's charge −1 the passivant has left the vacancy's neighbours, and bonds only to O160. That charge's energies and levels are those of the open vacancy with the passivant beside it.", "In HSE06's charge −2 the passivant has left the vacancy's neighbours, and bonds only to O160. That charge's energies and levels are those of the open vacancy with the passivant beside it.", "The lone interstitial: In HSE06's charge +1 it brings the new bonds N14–Ga59, Al30–O166 and N74–H267. In HSE06's charge −1 it brings the new bonds Al53–H267, Al56–H267 and Ga58–H267.", "At a level outside the gap of Al₀.₂₅Ga₀.₇₅N, one of the two charges would in time give its carrier to those bands. It stays at the defect here, since this thin cell's gap is wider or its own atoms hold it.", "Bare: In HSE06's charge +3, +2, +1, 0 and −1 a neighbouring O has moved into the vacant site and left its own, which makes another defect. So a level between such a charge and another joins two different defects.", "Bare: In HSE06 these atoms have left their sites in the clean stack, by up to 2.4 Å: in charge +3 and +2, O255. The energies and levels of such a charge include that rearrangement.", "Bare: In HSE06's charge +2 the defect's rebonding has left Si208 short of a bond, about 4 Å away and 1.1 Å into the amorphous SiO₂ from interface 2, the N face, (000-1), of Al₀.₂₅Ga₀.₇₅N under SiO₂. In charge +2 an unpaired electron is centred there. A carrier on such an atom counts as staying at the defect, but the place given and the model of the images don't follow it there. ", "Bare: In HSE06 the far atoms' potential fits the model of charge −3 poorly, so its correction is less sure.", "With the passivant: In HSE06 these atoms have left their sites in the clean stack, by up to 3.1 Å: in charge +4, O160 and O255; in charge +3, H267, Ga157 and O160; in charge +2, −1 and −2, O160; in charge +1, O160 and Si206; in charge 0, H267, O160 and Si206. The energies and levels of such a charge include that rearrangement.", "With the passivant: In HSE06's charge +4 the stack has rebonded well beyond the defect, and an atom over 5 Å away has moved by over 1 Å. Its energy and levels include that rearrangement.", "With the passivant: The defect may have further levels in its own layer's wider gap, since a charge whose orbital lies in the bands of Al₀.₂₅Ga₀.₇₅N can't be kept on it here.", "With the passivant: In charge +4 it lies 2.8 Å into the amorphous SiO₂ from interface 2, the N face, (000-1), of Al₀.₂₅Ga₀.₇₅N under SiO₂.", "With the passivant: In charge +3 it lies 1.5 Å into the amorphous SiO₂ from interface 2, the N face, (000-1), of Al₀.₂₅Ga₀.₇₅N under SiO₂.", "With the passivant: In charge +2 it lies 2.5 Å into the amorphous SiO₂ from interface 2, the N face, (000-1), of Al₀.₂₅Ga₀.₇₅N under SiO₂.", "With the passivant: In charge +1 it lies 2.2 Å into the amorphous SiO₂ from interface 2, the N face, (000-1), of Al₀.₂₅Ga₀.₇₅N under SiO₂.", "With the passivant: In charge 0 it lies 1.6 Å into the amorphous SiO₂ from interface 2, the N face, (000-1), of Al₀.₂₅Ga₀.₇₅N under SiO₂.", "With the passivant: In charge −1 it lies 4.1 Å into the amorphous SiO₂ from interface 2, the N face, (000-1), of Al₀.₂₅Ga₀.₇₅N under SiO₂.", "With the passivant: In charge −2 it lies 4.1 Å into the amorphous SiO₂ from interface 2, the N face, (000-1), of Al₀.₂₅Ga₀.₇₅N under SiO₂."], "conventions": "Edges, levels and orbitals count from each functional's own valence edge of Al₀.₂₅Ga₀.₇₅N, where that layer comes nearest to the bare defect, though a lone interstitial inside that layer counts from the edge at its own place. A built-in field makes that edge vary with depth, which moves any energy that changes the charge. A binding energy is what it takes to remove the passivant, and a reaction energy is negative where passivation gives energy off. An energy at an edge or at mid-gap has the Fermi level there in Al₀.₂₅Ga₀.₇₅N, and each defect in its lowest held charge. Atoms keep their numbers in the clean stack, added ones follow those, and z runs across the layers. Each near atom is at its periodic image nearest the defect, so a bond may cross the cell's edge. An IAO charge is an atom's charge in our DFT code's intrinsic atomic orbitals.", "band_edges_eV": {"HSE06": {"Al₀.₂₅Ga₀.₇₅N": {"valence": 0.0, "conduction": 3.72}, "amorphous SiO₂": {"valence": -0.88, "conduction": 6.59}}, "HISS": {"Al₀.₂₅Ga₀.₇₅N": {"valence": 0.0, "conduction": 4.6}, "amorphous SiO₂": {"valence": -1.08, "conduction": 7.46}}, "TASK": {"Al₀.₂₅Ga₀.₇₅N": {"valence": 0.0, "conduction": 3.68}, "amorphous SiO₂": {"valence": -0.71, "conduction": 7.79}}, "r²SCAN": {"Al₀.₂₅Ga₀.₇₅N": {"valence": 0.0, "conduction": 2.9}, "amorphous SiO₂": {"valence": -0.58, "conduction": 5.78}}, "G₀W₀ from HSE06, in the bulk crystal, on HSE06's scale, with no like correction to the defect's levels": {"known_error": "G₀W₀'s edges aren't shown to be better than the hybrids'. It has no vertex terms or vibrations, its gap of Si is 1.41 eV, or 26% over the 1.12 measured at room temperature, and a start from r²SCAN made seven crystals' gaps 6 to 15% narrower.", "Al₀.₂₅Ga₀.₇₅N": {"valence": -0.83, "conduction": 3.65}}}, "binding_energy_eV": {"against a free H atom": {"with both in charge +2": {"HSE06": 3.9, "HISS": 3.89, "r²SCAN": 3.81}, "with both in charge +1": {"HSE06": 1.7, "HISS": 1.89, "r²SCAN": 1.68}, "with both in charge 0": {"HSE06": 2.83, "HISS": 2.83, "r²SCAN": 2.75}, "with both in charge −1": {"HSE06": 1.89, "HISS": 1.78, "r²SCAN": 1.92}, "with both in charge −2": {"HSE06": 2.89, "HISS": 2.81, "r²SCAN": 2.88}, "at mid-gap": {"HSE06": 2.66, "HISS": 2.58, "r²SCAN": 2.5}, "at the conduction edge": {"HSE06": 2.83, "HISS": 2.65, "r²SCAN": 2.66}}, "against interstitial H, as found at one place 4.8 Å into the Al₀.₂₅Ga₀.₇₅N": {"at the valence edge, where HSE06 gives that the charge +1": {"HSE06": -0.02, "r²SCAN": -0.01}, "at the conduction edge, where HSE06 gives that the charge −1": {"HSE06": 1.66, "r²SCAN": 1.65}}}, "reaction_energy_at_mid-gap_eV": {"exchanging atoms with H₂ molecules": {"HSE06": -0.4, "HISS": -0.31, "r²SCAN": -0.16}}, "effect on the gap of Al₀.₂₅Ga₀.₇₅N": {"bare, it has a deep level in the gap; with the passivant, it has a deep level in the gap, but in charge +4 and +2 the passivant has left the vacancy": ["HSE06", "TASK", "r²SCAN"], "bare, it has a deep level in the gap; with the passivant, it has a deep level in the gap, but in charge +4, +2 and +1 the passivant has left the vacancy": ["HISS"]}, "lowest_held_charges_as_the_Fermi_level_rises_through_that_gap": {"bare": {"HSE06": ["+3", "+1", "0"], "HISS": ["+3", "+1", "0", "−1"], "TASK": ["+3", "+1", "0", "−1"], "r²SCAN": ["+3", "+1"]}, "passivated": {"HSE06": ["+4", "+2", "0"], "HISS": ["+4", "+2", "+1", "0"], "TASK": ["+4", "+2", "0"], "r²SCAN": ["+4", "+2", "0"]}}, "charge_transition_levels_eV": {"bare": {"+3/+2, which are never the lowest together in HSE06": {"HSE06": 2.09, "HISS": 2.4, "TASK": 1.78, "r²SCAN": 1.43}, "+3/+1": {"HSE06": 1.36, "HISS": 1.69, "TASK": 1.08, "r²SCAN": 0.79}, "+2/+1, which are never the lowest together in HSE06": {"HSE06": 0.62, "HISS": 0.99, "TASK": 0.37, "r²SCAN": 0.14}, "+1/0": {"HSE06": 3.68, "HISS": 4.11, "TASK": 3.17, "r²SCAN": 2.99}, "0/−1": {"HSE06": 3.86, "HISS": 4.42, "TASK": 3.61, "r²SCAN": 3.33}, "−1/−2, which are never the lowest together in HSE06": {"HSE06": 5.36, "HISS": 5.92, "TASK": 4.52, "r²SCAN": 4.71}, "−1/−3": {"HSE06": 4.98, "HISS": 5.49, "TASK": 4.44, "r²SCAN": 4.38}, "−2/−3, which are never the lowest together in HSE06": {"HSE06": 4.61, "HISS": 5.06, "TASK": 4.36, "r²SCAN": 4.05}}, "passivated": {"+4/+2": {"HSE06": 0.76, "HISS": 1.06, "TASK": 0.55, "r²SCAN": 0.21}, "+3/+2, which are never the lowest together in HSE06": {"HSE06": -0.24, "HISS": 0.33, "TASK": -0.28, "r²SCAN": -0.64}, "+2/+1, which are never the lowest together in HSE06": {"HSE06": 2.82, "HISS": 2.99, "TASK": 2.43, "r²SCAN": 2.27}, "+2/0": {"HSE06": 2.69, "HISS": 3.07, "TASK": 2.24, "r²SCAN": 2.09}, "+1/0, which are never the lowest together in HSE06": {"HSE06": 2.55, "HISS": 3.16, "TASK": 2.06, "r²SCAN": 1.92}, "0/−1, which are never the lowest together in HSE06": {"HSE06": 4.8, "HISS": 5.47, "TASK": 4.13, "r²SCAN": 4.16}, "0/−2": {"HSE06": 4.58, "HISS": 5.18, "TASK": 4.07, "r²SCAN": 3.96}, "−1/−2, which are never the lowest together in HSE06": {"HSE06": 4.36, "HISS": 4.89, "TASK": 4.01, "r²SCAN": 3.75}}}, "agreement_of_the_functionals": {"spread_of_the_binding_energy_at_mid-gap": "0.16 eV, or 6% of HSE06's binding energy", "all_give_the_reaction_with_the_elements_one_sign": true}, "bare_at_mid-gap_in_HSE06": [{"charge": "+1", "net_spin_moment_mu_B": 0, "atoms": [{"atom": "Si206", "bonds_angstrom": {"O246": 1.62, "O251": 1.65, "O160": 1.832, "Ga157": 2.5}, "bond_angles_degrees": [97.5, 100.2, 101.1, 107.4, 112.0, 132.1], "iao_charge": 1.3, "iao_charge_in_the_clean_stack": 1.72}, {"atom": "Al23", "bonds_angstrom": {"N8": 1.857, "N5": 1.878, "N38": 1.884, "O160": 1.954}, "bond_angles_degrees": [104.7, 107.1, 109.5, 111.3, 111.4, 112.5], "iao_charge": 1.12, "iao_charge_in_the_clean_stack": 1.07}, {"atom": "Ga24", "bonds_angstrom": {"N12": 1.891, "N39": 1.936, "N6": 1.967, "O160": 2.107}, "bond_angles_degrees": [101.4, 105.2, 106.5, 110.4, 114.4, 117.4], "iao_charge": 0.86, "iao_charge_in_the_clean_stack": 0.83}, {"atom": "Ga27", "bonds_angstrom": {"N42": 1.903, "N14": 1.913, "N13": 1.964, "O160": 2.131}, "bond_angles_degrees": [100.3, 102.0, 108.8, 112.9, 113.3, 118.7], "iao_charge": 0.91, "iao_charge_in_the_clean_stack": 0.86}, {"atom": "Ga157", "bonds_angstrom": {"O158": 1.802, "O159": 1.841, "N12": 2.128, "Si206": 2.5}, "bond_angles_degrees": [94.0, 95.0, 96.9, 112.8, 118.4, 133.7], "iao_charge": 0.79, "iao_charge_in_the_clean_stack": 1.11}, {"atom": "O160", "bonds_angstrom": {"Si206": 1.832, "Al23": 1.954, "Ga24": 2.107, "Ga27": 2.131}, "bond_angles_degrees": [100.5, 109.2, 110.1, 110.9, 112.6, 113.0], "iao_charge": -0.77, "iao_charge_in_the_clean_stack": -0.87}], "distances_across_the_defect_angstrom": {"Si206–Ga24": 3.03, "Si206–Al23": 3.16, "Si206–Ga27": 3.27, "Al23–Ga27": 3.35, "Al23–Ga24": 3.38, "Ga24–Ga27": 3.46}, "new_bonds_angstrom": {"Al23–O160": 1.95, "Ga24–O160": 2.11, "Ga27–O160": 2.13, "Ga157–Si206": 2.5}, "broken_bonds_angstrom": {"Ga157–O160": 3.37}, "largest_move_of_a_host_atom_angstrom": {"within 5 Å": 2.79, "beyond": 0.25}, "included_correction_for_periodic_images_eV": 0.14}], "passivated_in_HSE06": [{"charge": "+4", "net_spin_moment_mu_B": 0, "atoms": [{"atom": "H267", "bonds_angstrom": {"O162": 0.977}, "iao_charge": 0.46}, {"atom": "Ga157", "bonds_angstrom": {"O158": 1.767, "O159": 1.835, "N12": 1.956, "O255": 2.052}, "bond_angles_degrees": [77.7, 97.6, 102.0, 102.1, 118.2, 140.2], "iao_charge": 1.12, "iao_charge_in_the_clean_stack": 1.11}, {"atom": "O160", "bonds_angstrom": {"Si206": 1.706, "Al23": 1.959, "Ga27": 2.032}, "bond_angles_degrees": [108.5, 111.7, 117.1], "iao_charge": -0.8, "iao_charge_in_the_clean_stack": -0.87}, {"atom": "Si192", "bonds_angstrom": {"O253": 1.598, "O251": 1.614, "O172": 1.701, "N13": 1.782}, "bond_angles_degrees": [96.5, 107.8, 109.0, 112.3, 114.4, 115.6], "iao_charge": 1.71, "iao_charge_in_the_clean_stack": 1.72}, {"atom": "O255", "bonds_angstrom": {"Si206": 1.636, "Si208": 1.853, "Ga157": 2.052}, "bond_angles_degrees": [86.2, 124.0, 138.8], "iao_charge": -0.81, "iao_charge_in_the_clean_stack": -0.91}], "new_bonds_angstrom": {"Al23–O160": 1.96, "Ga27–O160": 2.03, "Ga157–O255": 2.05, "O162–H267": 0.98, "O172–Si192": 1.7, "Si206–O255": 1.64}, "broken_bonds_angstrom": {"Ga157–O160": 3.91, "Si192–O255": 3.54}, "largest_move_of_a_host_atom_angstrom": {"within 5 Å": 0.48, "beyond": 2.76}, "included_correction_for_periodic_images_eV": 2.41}, {"charge": "+3", "net_spin_moment_mu_B": 1, "atoms": [{"atom": "H267", "bonds_angstrom": {"Si206": 1.455}, "iao_charge": -0.11}, {"atom": "N12", "bonds_angstrom": {"Ga24": 1.901, "Ga19": 1.929, "Ga17": 1.956}, "bond_angles_degrees": [110.9, 113.2, 122.1], "iao_charge": -0.57, "iao_charge_in_the_clean_stack": -0.86}, {"atom": "Ga157", "bonds_angstrom": {"O158": 1.732, "O159": 1.757, "O217": 1.876}, "bond_angles_degrees": [108.2, 117.2, 134.2], "iao_charge": 1.32, "iao_charge_in_the_clean_stack": 1.11}, {"atom": "O160", "bonds_angstrom": {"Si206": 1.757, "Al23": 1.986, "Ga24": 2.092, "Ga27": 2.211}, "bond_angles_degrees": [106.7, 108.1, 109.1, 110.1, 110.3, 112.5], "iao_charge": -0.78, "iao_charge_in_the_clean_stack": -0.87}], "new_bonds_angstrom": {"Al23–O160": 1.99, "Ga24–O160": 2.09, "Ga27–O160": 2.21, "Si206–H267": 1.45}, "broken_bonds_angstrom": {"N12–Ga157": 4.69, "Ga157–O160": 5.6}, "largest_move_of_a_host_atom_angstrom": {"within 5 Å": 2.75, "beyond": 0.2}, "hirshfeld_spins": {"N12": 0.76}, "hyperfine_couplings_MHz": [{"atom": "Ga24", "isotope": "Ga-69", "isotropic": -142.4, "principal_values": [-147.0, -143.2, -137.1]}, {"atom": "Ga19", "isotope": "Ga-69", "isotropic": -117.4, "principal_values": [-119.5, -117.3, -115.4]}, {"atom": "N12", "isotope": "N-14", "isotropic": 36.1, "principal_values": [-3.6, -3.3, 115.3]}, {"atom": "N34", "isotope": "N-14", "isotropic": 3.6, "principal_values": [0.9, 0.9, 9.2]}], "localised_orbitals": [{"eV": 0.86, "spin": "down", "filling": 0.0, "share_on_the_near_atoms": 0.74, "largest_shares": {"N12": 0.69}}], "included_correction_for_periodic_images_eV": 1.29}, {"charge": "+2", "net_spin_moment_mu_B": 0, "atoms": [{"atom": "H267", "bonds_angstrom": {"O170": 0.984}, "iao_charge": 0.43}, {"atom": "Ga157", "bonds_angstrom": {"O158": 1.818, "O159": 1.84, "N12": 2.122, "Si206": 2.505}, "bond_angles_degrees": [92.7, 94.8, 97.1, 111.4, 118.5, 135.3], "iao_charge": 0.8, "iao_charge_in_the_clean_stack": 1.11}, {"atom": "O160", "bonds_angstrom": {"Si206": 1.816, "Al23": 1.944, "Ga24": 2.125, "Ga27": 2.151}, "bond_angles_degrees": [101.6, 108.4, 109.8, 110.2, 112.1, 114.3], "iao_charge": -0.77, "iao_charge_in_the_clean_stack": -0.87}], "new_bonds_angstrom": {"Al23–O160": 1.94, "Ga24–O160": 2.13, "Ga27–O160": 2.15, "Ga157–Si206": 2.5, "O170–H267": 0.98}, "broken_bonds_angstrom": {"Ga157–O160": 3.38}, "largest_move_of_a_host_atom_angstrom": {"within 5 Å": 0.23, "beyond": 2.77}, "included_correction_for_periodic_images_eV": 0.6, "near_atoms_angstrom": {"Ga157": [0.05, 1.28, 0.19], "Si206": [0.28, -1.2, 0.47], "O246": [-1.12, -1.98, 0.2], "O249": [-2.17, 0.04, -1.01], "O160": [0.38, -1.35, 2.28], "O158": [-0.56, 2.38, -1.13], "O255": [2.69, -0.32, 0.22], "O159": [1.69, 2.11, 0.24], "O251": [1.43, -2.32, 0.08], "N12": [-0.45, 1.74, 2.2], "Ga24": [-1.06, 0.09, 2.91], "Si208": [2.91, 1.21, 0.66], "Si179": [-3.22, -0.24, 0.23], "N6": [-2.75, -0.43, 2.05], "Si192": [3.02, -1.9, 0.34], "Ga27": [2.32, -0.72, 2.97], "O216": [-3.92, 1.22, 0.33], "Al23": [-0.02, -3.12, 2.96], "O170": [-0.59, -4.41, -0.28], "H267": [-0.96, -5.06, -0.93]}}, {"charge": "+1", "net_spin_moment_mu_B": 1, "atoms": [{"atom": "H267", "bonds_angstrom": {"O251": 0.973}, "iao_charge": 0.38}, {"atom": "Si206", "bonds_angstrom": {"O249": 1.598, "O246": 1.809, "Ga157": 2.476}, "bond_angles_degrees": [93.8, 101.9, 108.4], "iao_charge": 0.89, "iao_charge_in_the_clean_stack": 1.72}, {"atom": "Ga157", "bonds_angstrom": {"O158": 1.815, "O159": 1.832, "N12": 2.082, "Si206": 2.476}, "bond_angles_degrees": [96.0, 96.1, 100.3, 115.7, 119.6, 128.9], "iao_charge": 0.77, "iao_charge_in_the_clean_stack": 1.11}, {"atom": "O160", "bonds_angstrom": {"Al23": 1.818, "Ga27": 1.933, "Ga24": 1.941}, "bond_angles_degrees": [114.1, 114.9, 117.5], "iao_charge": -0.79, "iao_charge_in_the_clean_stack": -0.87}, {"atom": "Si179", "bonds_angstrom": {"O164": 1.58, "O216": 1.613, "O246": 1.72, "N6": 1.748}, "bond_angles_degrees": [97.7, 104.2, 107.9, 113.4, 114.5, 118.4], "iao_charge": 1.69, "iao_charge_in_the_clean_stack": 1.71}, {"atom": "O249", "bonds_angstrom": {"Si206": 1.598, "Si183": 1.616}, "bond_angles_degrees": [161.9], "iao_charge": -0.88, "iao_charge_in_the_clean_stack": -0.89}, {"atom": "O251", "bonds_angstrom": {"H267": 0.973, "Si192": 1.637, "Ga169": 2.162}, "bond_angles_degrees": [110.2, 113.0, 135.6], "iao_charge": -0.76, "iao_charge_in_the_clean_stack": -0.87}], "new_bonds_angstrom": {"Al23–O160": 1.82, "Ga24–O160": 1.94, "Ga27–O160": 1.93, "Ga157–Si206": 2.48, "Ga169–O251": 2.16, "Si179–O246": 1.72, "Si206–O249": 1.6, "O251–H267": 0.97}, "broken_bonds_angstrom": {"Ga157–O160": 3.79, "O160–Si206": 3.63, "Si179–O249": 2.92, "Si206–O251": 3.31}, "largest_move_of_a_host_atom_angstrom": {"within 5 Å": 3.03, "beyond": 0.96}, "hirshfeld_spins": {"Si206": 0.5, "Ga157": 0.15}, "hyperfine_couplings_MHz": [{"atom": "Ga157", "isotope": "Ga-69", "isotropic": 1042.6, "principal_values": [997.6, 1000.9, 1129.2]}, {"atom": "Si206", "isotope": "Si-29", "isotropic": -384.2, "principal_values": [-516.6, -323.7, -312.3]}, {"atom": "O249", "isotope": "O-17", "isotropic": -15.1, "principal_values": [-36.2, -5.5, -3.7]}, {"atom": "H267", "isotope": "H-1", "isotropic": -7.4, "principal_values": [-21.9, -21.1, 20.8]}], "localised_orbitals": [{"eV": 1.03, "spin": "up", "filling": 1.0, "share_on_the_near_atoms": 0.64, "largest_shares": {"Si206": 0.38, "Ga157": 0.17, "H267": 0.1, "O249": 0.07}}, {"eV": 3.22, "spin": "down", "filling": 0.0, "share_on_the_near_atoms": 0.66, "largest_shares": {"Si206": 0.39, "Ga157": 0.17, "H267": 0.12}}], "included_correction_for_periodic_images_eV": 0.16}, {"charge": "0", "net_spin_moment_mu_B": 0, "atoms": [{"atom": "H267", "bonds_angstrom": {"Ga157": 1.546}, "iao_charge": -0.16}, {"atom": "Ga157", "bonds_angstrom": {"H267": 1.546, "O158": 1.815, "O159": 1.846, "N12": 2.138}, "bond_angles_degrees": [95.0, 95.2, 100.4, 114.0, 121.7, 127.1], "iao_charge": 0.89, "iao_charge_in_the_clean_stack": 1.11}, {"atom": "O160", "bonds_angstrom": {"Al23": 1.806, "Ga27": 1.919, "Ga24": 1.944}, "bond_angles_degrees": [114.5, 117.8, 117.8], "iao_charge": -0.79, "iao_charge_in_the_clean_stack": -0.87}, {"atom": "Si206", "bonds_angstrom": {"O251": 1.72, "O170": 1.847, "O246": 2.164}, "bond_angles_degrees": [72.3, 82.7, 114.2], "iao_charge": 0.94, "iao_charge_in_the_clean_stack": 1.72}], "new_bonds_angstrom": {"Al23–O160": 1.81, "Ga24–O160": 1.94, "Ga27–O160": 1.92, "Ga157–H267": 1.55, "O170–Si206": 1.85, "Si179–O246": 1.8}, "broken_bonds_angstrom": {"Ga157–O160": 3.83, "O160–Si206": 3.65}, "largest_move_of_a_host_atom_angstrom": {"within 5 Å": 3.07, "beyond": 0.44}, "localised_orbitals": [{"eV": 0.88, "spin": "both", "filling": 1.0, "share_on_the_near_atoms": 0.85, "largest_shares": {"Si206": 0.55, "O251": 0.08}}], "included_correction_for_periodic_images_eV": 0.0}, {"charge": "−1", "net_spin_moment_mu_B": 1, "atoms": [{"atom": "H267", "bonds_angstrom": {"O160": 0.959}, "iao_charge": 0.41}, {"atom": "Ga157", "bonds_angstrom": {"O158": 1.839, "O159": 1.86, "N12": 2.123, "Si206": 2.478}, "bond_angles_degrees": [92.0, 94.2, 115.2, 116.2, 116.2, 118.4], "iao_charge": 0.67, "iao_charge_in_the_clean_stack": 1.11}, {"atom": "O160", "bonds_angstrom": {"H267": 0.959, "Si206": 1.628}, "bond_angles_degrees": [119.2], "iao_charge": -0.83, "iao_charge_in_the_clean_stack": -0.87}], "new_bonds_angstrom": {"Ga157–Si206": 2.48, "O160–H267": 0.96}, "broken_bonds_angstrom": {"Ga157–O160": 3.32}, "largest_move_of_a_host_atom_angstrom": {"within 5 Å": 2.2, "beyond": 0.25}, "hirshfeld_spins": {"Ga27": 0.21, "Ga24": 0.21, "Al23": 0.1, "N6": 0.08}, "hyperfine_couplings_MHz": [{"atom": "Ga27", "isotope": "Ga-69", "isotropic": 2293.4, "principal_values": [2248.4, 2256.5, 2375.2]}, {"atom": "Ga24", "isotope": "Ga-69", "isotropic": 2007.8, "principal_values": [1957.3, 1970.3, 2095.8]}, {"atom": "N6", "isotope": "N-14", "isotropic": 40.5, "principal_values": [36.7, 36.9, 48.1]}, {"atom": "N13", "isotope": "N-14", "isotropic": 31.9, "principal_values": [28.8, 28.9, 38.1]}], "localised_orbitals": [{"eV": 0.82, "spin": "down", "filling": 1.0, "share_on_the_near_atoms": 0.72, "largest_shares": {"Si206": 0.17, "Ga157": 0.15, "N12": 0.12, "O160": 0.07}}, {"eV": 1.0, "spin": "up", "filling": 1.0, "share_on_the_near_atoms": 0.76, "largest_shares": {"Si206": 0.18, "Ga157": 0.16, "O160": 0.08, "Ga24": 0.06}}, {"eV": 1.25, "spin": "down", "filling": 1.0, "share_on_the_near_atoms": 0.72, "largest_shares": {"Ga24": 0.14, "Ga27": 0.13, "Al23": 0.13, "Si206": 0.07}}, {"eV": 3.49, "spin": "up", "filling": 1.0, "share_on_the_near_atoms": 0.66, "largest_shares": {"Ga27": 0.22, "Ga24": 0.2, "Al23": 0.09, "N6": 0.07}}, {"eV": 4.83, "spin": "down", "filling": 0.0, "share_on_the_near_atoms": 0.56, "largest_shares": {"Ga24": 0.18, "Ga27": 0.18, "Al23": 0.08, "N6": 0.06}}, {"eV": 5.49, "spin": "up", "filling": 0.0, "share_on_the_near_atoms": 0.39, "largest_shares": {"Al23": 0.1, "Ga27": 0.09, "Ga24": 0.06, "Ga137": 0.05}}], "included_correction_for_periodic_images_eV": 0.11}, {"charge": "−2", "net_spin_moment_mu_B": 0, "atoms": [{"atom": "H267", "bonds_angstrom": {"O160": 0.959}, "iao_charge": 0.4}, {"atom": "Ga142", "bonds_angstrom": {"N135": 1.903, "N121": 1.905, "N126": 1.906}, "bond_angles_degrees": [113.0, 114.4, 117.9], "iao_charge": 0.98, "iao_charge_in_the_clean_stack": 0.99}, {"atom": "O154", "bonds_angstrom": {"Si178": 1.643, "Al144": 1.843}, "bond_angles_degrees": [131.4], "iao_charge": -0.91, "iao_charge_in_the_clean_stack": -0.86}, {"atom": "Ga157", "bonds_angstrom": {"O158": 1.848, "O159": 1.861, "N12": 2.1, "Si206": 2.473}, "bond_angles_degrees": [91.4, 95.5, 114.7, 115.3, 116.1, 118.8], "iao_charge": 0.66, "iao_charge_in_the_clean_stack": 1.11}, {"atom": "O160", "bonds_angstrom": {"H267": 0.959, "Si206": 1.635}, "bond_angles_degrees": [118.1], "iao_charge": -0.83, "iao_charge_in_the_clean_stack": -0.87}], "new_bonds_angstrom": {"Al23–Ga24": 2.68, "Al23–Ga27": 2.8, "Ga157–Si206": 2.47, "O160–H267": 0.96}, "broken_bonds_angstrom": {"Ga142–O154": 2.59, "Ga157–O160": 3.31}, "largest_move_of_a_host_atom_angstrom": {"within 5 Å": 2.18, "beyond": 0.34}, "localised_orbitals": [{"eV": 1.2, "spin": "both", "filling": 1.0, "share_on_the_near_atoms": 0.66, "largest_shares": {"N12": 0.09, "Ga24": 0.08, "Si206": 0.08, "Ga27": 0.07}}, {"eV": 1.5, "spin": "both", "filling": 1.0, "share_on_the_near_atoms": 0.76, "largest_shares": {"Si206": 0.15, "Ga157": 0.14, "Al23": 0.07, "Ga24": 0.07}}, {"eV": 3.96, "spin": "both", "filling": 1.0, "share_on_the_near_atoms": 0.63, "largest_shares": {"Ga24": 0.2, "Ga27": 0.2, "Al23": 0.09, "N6": 0.08}}], "included_correction_for_periodic_images_eV": 0.46}], "hydrogen's_vibrations_in_r²SCAN": {"charge": "+2", "stretches_with_only_that_bond's_atoms_moving_per_cm": [{"bond": "O170–H267", "length_angstrom": 0.989, "with_H": {"harmonic": 3309, "anharmonic_fundamental": 3018}, "with_D": {"harmonic": 2409, "anharmonic_fundamental": 2257}}], "harmonic_modes_of_its_H_with_all_other_atoms_held_per_cm": [713, 1147, 3209], "their_zero_point_energy_eV": {"H": 0.314, "D": 0.222}}, "higher_forms_with_the_passivant": {"charge +4": {"r²SCAN": [{"eV_higher": 0.07, "net_spin_moment_mu_B": 0, "new_bonds_angstrom": {"Al23–O160": 1.96, "Ga27–O160": 2.04, "Ga157–O255": 1.99, "O172–Si192": 1.71, "Si206–O255": 1.64, "O244–H267": 0.98}, "broken_bonds_angstrom": {"Ga157–O160": 3.83, "Si192–O255": 3.52}}, {"eV_higher": 0.17, "net_spin_moment_mu_B": 0, "new_bonds_angstrom": {"Al23–O160": 1.95, "Ga27–O160": 2.05, "Ga157–O255": 2.03, "O170–H267": 0.99, "O172–Si192": 1.72, "Si206–O255": 1.63}, "broken_bonds_angstrom": {"Ga157–O160": 3.85, "Si192–O255": 3.51}}, {"eV_higher": 0.33, "net_spin_moment_mu_B": 0, "new_bonds_angstrom": {"Al23–O160": 1.97, "Ga27–O160": 2.05, "Ga157–O255": 2.09, "O172–Si192": 1.7, "Si206–O255": 1.64, "O249–H267": 0.97}, "broken_bonds_angstrom": {"Ga157–O160": 3.92, "Si192–O255": 3.54}}, {"eV_higher": 2.94, "net_spin_moment_mu_B": 0, "new_bonds_angstrom": {"Al23–O160": 2.05, "Ga27–O160": 2.12, "Ga157–O255": 2.06, "O160–H267": 0.98, "O172–Si192": 1.7, "Si206–O255": 1.62}, "broken_bonds_angstrom": {"Ga157–O160": 4.05, "Si192–O255": 3.59}}]}, "charge +3": {"r²SCAN": [{"eV_higher": 1.29, "net_spin_moment_mu_B": 1, "new_bonds_angstrom": {"Al23–O160": 1.94, "Ga24–O160": 2.11, "Ga27–O160": 2.14, "O160–H267": 0.98, "O170–Si206": 1.72}, "broken_bonds_angstrom": {"Ga157–O160": 3.99, "O160–Si206": 3.52}}]}, "charge +2": {"HSE06": [{"eV_higher": 0.67, "net_spin_moment_mu_B": 0, "new_bonds_angstrom": {"Al23–O160": 1.96, "Ga24–O160": 2.11, "Ga27–O160": 2.19, "Ga157–Si206": 2.52, "O249–H267": 0.98}, "broken_bonds_angstrom": {"Ga157–O160": 3.36}}], "r²SCAN": [{"eV_higher": 0.53, "net_spin_moment_mu_B": 0, "new_bonds_angstrom": {"Al23–O160": 1.96, "Ga24–O160": 2.15, "Ga27–O160": 2.12, "Ga157–Si206": 2.47, "O172–Si192": 1.92, "O240–H267": 1.34, "O255–H267": 1.06}, "broken_bonds_angstrom": {"Ga157–O160": 3.37}}, {"eV_higher": 0.62, "net_spin_moment_mu_B": 0, "new_bonds_angstrom": {"Al23–O160": 1.96, "Ga24–O160": 2.2, "Ga27–O160": 2.17, "Ga157–O217": 1.89, "Si206–H267": 1.45}, "broken_bonds_angstrom": {"N12–Ga157": 4.49, "Ga157–O160": 5.6}}, {"eV_higher": 0.68, "net_spin_moment_mu_B": 0, "new_bonds_angstrom": {"Al23–O160": 1.96, "Ga24–O160": 2.11, "Ga27–O160": 2.2, "Ga157–Si206": 2.51, "O249–H267": 0.98}, "broken_bonds_angstrom": {"Ga157–O160": 3.35}}, {"eV_higher": 0.89, "net_spin_moment_mu_B": 0, "new_bonds_angstrom": {"Al23–O160": 1.9, "Ga24–O160": 2.17, "O170–Si206": 1.81, "Si179–O246": 1.9, "Si206–H267": 1.49}, "broken_bonds_angstrom": {"Ga157–O160": 3.89}}, {"eV_higher": 1.28, "net_spin_moment_mu_B": 0, "new_bonds_angstrom": {"Al23–O160": 1.82, "Ga24–O160": 1.94, "Ga27–O160": 1.94, "Ga157–Si206": 2.49, "Ga169–O251": 2.21, "Si179–O246": 1.74, "Si206–O249": 1.56, "O251–H267": 0.98}, "broken_bonds_angstrom": {"Ga157–O160": 3.85, "O160–Si206": 3.63, "Si179–O249": 3.11, "Si206–O251": 3.84}}, {"eV_higher": 2.14, "net_spin_moment_mu_B": 0, "new_bonds_angstrom": {"Al23–O160": 1.85, "Ga24–O160": 1.97, "Ga27–O160": 1.99, "O170–Si206": 1.87, "O246–H267": 0.99}, "broken_bonds_angstrom": {"Ga157–O160": 3.98, "O160–Si206": 3.88}}, {"eV_higher": 2.29, "net_spin_moment_mu_B": 0, "new_bonds_angstrom": {"Al23–O160": 1.85, "Ga24–O160": 1.98, "Ga27–O160": 1.98, "O170–Si206": 1.85, "O251–H267": 1.0}, "broken_bonds_angstrom": {"Ga157–O160": 4.01, "O160–Si206": 3.84}}, {"eV_higher": 2.34, "net_spin_moment_mu_B": 0, "new_bonds_angstrom": {"Al23–O160": 1.93, "Ga24–O160": 2.1, "Ga27–O160": 2.12, "O160–H267": 0.99, "O170–Si206": 1.85, "Si179–O246": 2.02}, "broken_bonds_angstrom": {"Ga157–O160": 4.02, "O160–Si206": 3.61}}, {"eV_higher": 2.65, "net_spin_moment_mu_B": 0, "new_bonds_angstrom": {"Al23–O160": 1.92, "Ga24–O160": 2.2, "Ga27–O160": 2.12, "Ga157–Si206": 2.65, "O160–H267": 0.98}, "broken_bonds_angstrom": {"Ga157–O160": 3.8, "O160–Si206": 2.91}}, {"eV_higher": 2.82, "net_spin_moment_mu_B": 0, "new_bonds_angstrom": {"Al23–O160": 1.84, "Ga24–O160": 1.99, "Ga27–O160": 1.99, "Ga157–O246": 1.99, "O246–H267": 1.0}, "broken_bonds_angstrom": {"Ga157–O160": 3.7, "O160–Si206": 3.69, "Si209–O246": 3.84}}, {"eV_higher": 2.89, "net_spin_moment_mu_B": 0, "new_bonds_angstrom": {"Al23–H267": 1.87}}]}, "charge +1": {"HSE06": [{"eV_higher": 0.7, "net_spin_moment_mu_B": 1, "new_bonds_angstrom": {"Al23–O160": 1.82, "Ga24–O160": 1.96, "Ga157–Si206": 2.5, "O170–H267": 0.98}, "broken_bonds_angstrom": {"Ga157–O160": 3.37}}], "r²SCAN": [{"eV_higher": 0.25, "net_spin_moment_mu_B": 1, "new_bonds_angstrom": {"Al23–O160": 1.81, "Ga24–O160": 1.94, "Ga27–O160": 1.94, "Ga157–Si206": 2.53, "O170–H267": 0.99}, "broken_bonds_angstrom": {"Ga157–O160": 3.6, "O160–Si206": 3.07}}, {"eV_higher": 0.31, "net_spin_moment_mu_B": 1, "new_bonds_angstrom": {"Al23–O160": 1.82, "Ga24–O160": 1.94, "Ga27–O160": 1.94, "Ga157–H267": 1.74, "Si179–O246": 2.11, "Si206–H267": 1.8}, "broken_bonds_angstrom": {"Ga157–O160": 3.77, "O160–Si206": 3.18}}, {"eV_higher": 0.62, "net_spin_moment_mu_B": 1, "new_bonds_angstrom": {"Al23–O160": 1.82, "Ga24–O160": 1.96, "Ga157–Si206": 2.5, "O170–H267": 0.99}, "broken_bonds_angstrom": {"Ga157–O160": 3.36}}, {"eV_higher": 0.72, "net_spin_moment_mu_B": 1, "new_bonds_angstrom": {"Al23–O160": 1.91, "Ga24–O160": 2.22, "Ga27–O160": 2.29, "Ga169–O251": 2.27, "O170–Si206": 1.77, "Si179–O246": 1.86, "Si206–H267": 1.46}, "broken_bonds_angstrom": {"Ga157–O160": 3.74}}, {"net_spin_moment_mu_B": 1, "new_bonds_angstrom": {"Al23–O160": 1.81, "Ga24–O160": 1.93, "Ga27–O160": 1.93, "Ga157–Si206": 2.48, "Si206–H267": 1.5}, "broken_bonds_angstrom": {"N12–Ga157": 4.02, "Ga157–O160": 4.66, "O160–Si206": 2.91}}, {"eV_higher": 1.52, "net_spin_moment_mu_B": 1, "new_bonds_angstrom": {"Al23–O160": 1.91, "Ga24–O160": 2.14, "Ga27–O160": 2.09, "Ga157–Si206": 2.54, "O160–H267": 1.0}, "broken_bonds_angstrom": {"Ga157–O160": 3.67, "O160–Si206": 3.14}}, {"eV_higher": 1.59, "net_spin_moment_mu_B": 1, "new_bonds_angstrom": {"Al23–O160": 1.83, "Ga24–O160": 1.95, "Ga27–O160": 1.95, "Ga157–Si206": 2.56, "O246–H267": 0.99}, "broken_bonds_angstrom": {"Ga157–O160": 3.61, "O160–Si206": 3.12}}, {"eV_higher": 1.69, "net_spin_moment_mu_B": 1, "new_bonds_angstrom": {"Al23–H267": 1.81, "Ga24–O160": 2.12, "Ga27–H267": 1.81}}, {"eV_higher": 1.81, "net_spin_moment_mu_B": 1, "new_bonds_angstrom": {"Al23–O160": 1.83, "Ga24–O160": 1.98, "Ga27–O160": 1.97, "O246–H267": 0.99}, "broken_bonds_angstrom": {"Ga157–O160": 3.73, "O160–Si206": 3.87}}, {"eV_higher": 1.94, "net_spin_moment_mu_B": 1, "new_bonds_angstrom": {"Al23–H267": 1.71, "Si206–H267": 1.56}}, {"eV_higher": 2.36, "net_spin_moment_mu_B": 1, "new_bonds_angstrom": {"Al23–H267": 1.81}}]}, "charge 0": {"HSE06": [{"eV_higher": 0.87, "net_spin_moment_mu_B": 0, "new_bonds_angstrom": {"Ga157–Si206": 2.49, "O160–H267": 0.96}, "broken_bonds_angstrom": {"Ga157–O160": 3.34}}], "r²SCAN": [{"eV_higher": 0.22, "net_spin_moment_mu_B": 0, "new_bonds_angstrom": {"N12–H267": 1.02, "Al23–O160": 1.82, "Ga24–O160": 1.92, "Ga27–O160": 1.92}, "broken_bonds_angstrom": {"N12–Ga157": 3.85, "Ga157–O160": 4.54, "O160–Si206": 3.83, "Si206–O246": 2.31}}, {"eV_higher": 0.26, "net_spin_moment_mu_B": 0, "new_bonds_angstrom": {"Al23–O160": 1.8, "Ga24–O160": 1.98, "Ga27–O160": 1.92, "Ga157–Si206": 2.46, "Si206–H267": 1.48}, "broken_bonds_angstrom": {"N12–Ga157": 3.85, "Ga157–O160": 4.65, "O160–Si206": 2.93}}, {"eV_higher": 0.85, "net_spin_moment_mu_B": 0, "new_bonds_angstrom": {"Ga157–O217": 2.21, "Si206–H267": 1.47}, "broken_bonds_angstrom": {"N12–Ga157": 4.23}}, {"eV_higher": 0.9, "net_spin_moment_mu_B": 0, "new_bonds_angstrom": {"Ga157–Si206": 2.48, "O160–H267": 0.96}, "broken_bonds_angstrom": {"Ga157–O160": 3.33}}, {"eV_higher": 1.17, "net_spin_moment_mu_B": 0, "new_bonds_angstrom": {"Al23–O160": 1.8, "Ga24–O160": 1.94, "Ga27–O160": 1.92, "Ga157–Si206": 2.63, "O170–H267": 0.99}, "broken_bonds_angstrom": {"N12–Ga157": 2.84, "Ga157–O160": 3.8, "O160–Si206": 3.52}}, {"eV_higher": 1.52, "net_spin_moment_mu_B": 0, "new_bonds_angstrom": {"Al23–H267": 1.7, "Ga24–Ga27": 2.73, "Si206–H267": 1.5}}, {"eV_higher": 1.7, "net_spin_moment_mu_B": 0, "new_bonds_angstrom": {"Al23–H267": 1.72, "Ga24–Si206": 2.52, "Ga27–H267": 1.68}}, {"eV_higher": 2.43, "net_spin_moment_mu_B": 0, "new_bonds_angstrom": {"Ga24–O160": 1.98}}]}, "charge −1": {"HSE06": [{"eV_higher": 0.18, "net_spin_moment_mu_B": 1, "new_bonds_angstrom": {"Si206–H267": 1.47}, "broken_bonds_angstrom": {"N12–Ga157": 4.18}}], "r²SCAN": [{"eV_higher": 0.08, "net_spin_moment_mu_B": 1, "new_bonds_angstrom": {"Ga157–O217": 2.3, "Si206–H267": 1.47}, "broken_bonds_angstrom": {"N12–Ga157": 4.21}}, {"eV_higher": 0.62, "net_spin_moment_mu_B": 1, "new_bonds_angstrom": {"Al23–H267": 1.64, "Ga24–Si206": 2.39, "Ga157–O217": 2.26}, "broken_bonds_angstrom": {"N12–Ga157": 4.16, "Ga24–N39": 3.4}}, {"eV_higher": 0.93, "net_spin_moment_mu_B": 1, "new_bonds_angstrom": {"Al23–H267": 1.62, "Ga24–Si206": 2.46, "Ga27–H267": 1.74}}]}, "charge −2": {"HSE06": [{"eV_higher": 0.2, "net_spin_moment_mu_B": 0, "new_bonds_angstrom": {"Al23–Ga24": 2.73, "Al23–Ga27": 2.76, "Si206–H267": 1.47}, "broken_bonds_angstrom": {"N12–Ga157": 4.06}}], "r²SCAN": [{"eV_higher": 0.13, "net_spin_moment_mu_B": 0, "new_bonds_angstrom": {"Al23–Ga24": 2.72, "Al23–Ga27": 2.76, "Si206–H267": 1.47}, "broken_bonds_angstrom": {"N12–Ga157": 4.16}}, {"eV_higher": 0.59, "net_spin_moment_mu_B": 0, "new_bonds_angstrom": {"Al23–Ga24": 2.74, "Al23–Ga27": 2.73, "Si206–H267": 1.48}}, {"eV_higher": 0.77, "net_spin_moment_mu_B": 0, "new_bonds_angstrom": {"Al23–Si206": 2.51, "Al23–H267": 1.73, "Ga24–Ga27": 2.57, "Ga27–H267": 1.66, "Si179–O246": 1.96}, "broken_bonds_angstrom": {"N13–Ga27": 2.59}}, {"eV_higher": 0.89, "net_spin_moment_mu_B": 0, "new_bonds_angstrom": {"Al23–H267": 1.58, "Ga24–Ga27": 2.48, "Ga24–Si206": 2.43, "Ga27–H267": 1.82}, "broken_bonds_angstrom": {"N6–Ga24": 2.73}}, {"eV_higher": 0.93, "net_spin_moment_mu_B": 0, "new_bonds_angstrom": {"N6–H267": 1.04, "Al23–Ga24": 2.65, "Ga24–Ga27": 2.35, "Ga24–Si206": 2.37, "N39–Al84": 2.17}, "broken_bonds_angstrom": {"N6–Ga24": 3.05, "N12–Ga157": 4.19, "Ga24–N39": 3.38}}, {"eV_higher": 1.8, "net_spin_moment_mu_B": 0, "new_bonds_angstrom": {"Al23–Ga24": 2.63, "Ga24–Ga27": 2.49, "Ga24–Si206": 2.38, "N39–Al84": 2.19, "Ga157–O217": 2.29, "O246–H267": 1.01}, "broken_bonds_angstrom": {"N6–Ga24": 2.8, "N12–Ga157": 4.3, "Ga24–N39": 3.33, "Ga150–O243": 2.59}}, {"eV_higher": 2.24, "net_spin_moment_mu_B": 0, "new_bonds_angstrom": {"Al23–Ga24": 2.64, "Ga24–Ga27": 2.54, "Ga24–Si206": 2.4, "N39–Al84": 2.18, "O251–H267": 0.97}, "broken_bonds_angstrom": {"N6–Ga24": 2.66, "N12–Ga157": 4.35, "Ga24–N39": 3.28, "Ga150–O243": 2.61}}]}}, "charges_tried_and_not_held_with_the_passivant": {"HSE06": {"−3": "an electron lay in the stack's own empty states, wholly or in part"}, "r²SCAN": {"−3": "the charge or a change of bonds went elsewhere in the stack", "−4": "the charge or a change of bonds went elsewhere in the stack"}}, "run_times": ["r²SCAN relaxation in our DFT code, 49 runs (265 to 267 atoms): 43 to 1,728 s each on 16 vCPUs (AMD EPYC, AMD EPYC 9755, Intel Xeon).", "search of the defect's forms with the learned potential PET-MAD, 6 runs (265 to 267 atoms): 212 to 721 s each on 16 vCPUs (AMD EPYC, Intel Xeon).", "r²SCAN single point with a search for lower states in our DFT code, 6 runs (266 to 267 atoms): 136 to 438 s each on 16 vCPUs (AMD EPYC, Intel Xeon).", "r²SCAN rough single points on the proposed forms in our DFT code, 21 runs (265 to 267 atoms): 59 to 312 s each on 16 vCPUs (AMD EPYC, AMD EPYC 9755, AMD EPYC 9R45, Intel Xeon 6975P-C, Intel Xeon Platinum 8259CL).", "r²SCAN relaxation in our DFT code, 145 runs (265 to 266 atoms): 13 to 46 s each on one H100.", "relaxations with a learned potential, and not DFT, 30 runs (265 to 267 atoms): 6 to 20 s each on one shared H100.", "r²SCAN single point with a search for lower states in our DFT code, 26 runs (265 to 266 atoms): 13 to 47 s each on one H100.", "HSE06 relaxation in our DFT code, 25 runs (265 to 266 atoms): 17 to 67 s each on one H100.", "HSE06 single point with a search for lower states in our DFT code (266 atoms): 35 s on one H200.", "HSE06 single point with a search for lower states in our DFT code, 17 runs (265 to 266 atoms): 38 to 55 s each on one H100.", "HISS single point with a search for lower states in our DFT code, 15 runs (265 to 266 atoms): 53 to 96 s each on one H100.", "TASK single point with a search for lower states in our DFT code, 14 runs (265 to 266 atoms): 13 to 27 s each on one H100.", "TASK single point with a search for lower states in our DFT code (266 atoms): 122 s on 16 vCPUs (AMD EPYC).", "r²SCAN displacements of hydrogen in our DFT code (266 atoms): 1,055 s on 16 vCPUs (AMD EPYC 9755).", "HSE06 relaxation in our DFT code, 4 runs (267 atoms): 410 to 878 s each on 16 vCPUs (AMD EPYC, Intel Xeon).", "HSE06 relaxation in our DFT code, 2 runs (267 atoms): 475 to 839 s each on 32 vCPUs (Intel Xeon).", "HSE06 single point with a search for lower states in our DFT code, 3 runs (267 atoms): 750 to 1,305 s each on 32 vCPUs (AMD EPYC, Intel Xeon)."]}